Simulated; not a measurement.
{"formula": "VF4", "space_group": "P2_1/c", "property": "band gap and magnetic moments under pressure", "method": {"name": "r²SCAN+U+rVV10 (U = 1 eV on V), from cells of slightly less and more volume with the shape and atoms relaxed, at 0 K", "program": "dft", "known_error": "In our tests of r²SCAN on nine mostly stiff crystals without moments, the gap's dE/d ln V was on average 1.0 eV from the measured one and its dE/dP 7 meV per GPa, though a soft crystal's error per GPa can be many times that, and those tests say nothing of a magnet's slopes."}, "notes": ["Its molecules, chains or layers are only weakly bound to one another, so the modulus, and any slope per GPa, is rough.", "The remaining notes are on the crystal's structure and ground state.", "In our tests on five chlorides and bromides, the gap in r²SCAN with a U was up to 1.5 eV too narrow. We have tested no fluoride, whose gap may be several eV too narrow.", "r²SCAN+U+rVV10 can choose the wrong magnetic order, or give one to a crystal that really has none.", "A U can give moments to a compound with one d electron that really has none, as it does the metal SrVO₃, and VO₂, whose ions really pair."], "caution": "Some of these results are doubtful; see the notes after them.", "values": {"gap_slope_with_pressure_meV_per_GPa": -18.1, "gap_slope_with_log_volume_eV": 0.46, "least_direct_gap_slope_with_log_volume_eV": -0.06, "log_moment_slope_with_log_volume": 0.03, "hydrostatic_bulk_modulus_GPa": 25.5}, "structure": {"cell": {"a": 5.201, "b": 4.931, "c": 5.333, "beta": 118.1}, "sites": [["V", "2a", 0, 0, 0], ["F", "4e", 0.1055, 0.1879, 0.3516], ["F", "4e", 0.3507, 0.625, 0.6357]], "relaxed_in": "r²SCAN+U+rVV10 (U = 1 eV on V)", "starting_structure": "a measured one from the Crystallography Open Database"}, "ground_state": {"method": "r²SCAN+U+rVV10", "program": "dft", "energy_above_hull_meV_per_atom": 0, "band_gap_eV": 2.12, "magnetic_order": "antiferromagnetic"}, "notes_on_the_results": {"notes": ["With 2% less and more volume (steps of 0.02 in ln V), and the shape and atoms relaxed, in the same magnetic order, the pressure changes by +0.55 and −0.47 GPa, which is a bulk modulus of 25.5 GPa. Each 1% of volume changes a by 0.53%, b by 0.37% and c by 0.08%, and the angles too.", "The r²SCAN+U+rVV10 gap changes by −10 meV when squeezed and by +9 meV when stretched, so dE/d ln V is 0.46 eV and dE/dP is −18.1 meV per GPa.", "The least direct gap changes by +1 meV when squeezed and by −1 meV when stretched, so its dE/d ln V is −0.06 eV and its dE/dP is 2.3 meV per GPa.", "The integral of the spin density's size, which is 0.23 μB per atom, changes by −0.05% when squeezed and by +0.05% when stretched, so d ln m/d ln V is 0.03.", "A slope of under 1 eV in the volume is within the method's error, so even its sign is unsure.", "The remaining notes are on the crystal's structure and ground state.", "Its volume ends 6% smaller than in the measured structure from which it began. The calculation leaves out thermal and zero-point expansion."]}, "run_times": {"this_property": ["r²SCAN+U+rVV10 relaxation in a fixed cell, 9 runs (10 atoms, 300 k-points, spin-polarised): from 15 s (1 step) to 67 s (5 steps) on 16 vCPUs, summing to 4.4 min.", "r²SCAN+U+rVV10 single point with band energies, 3 runs (10 atoms, 300 k-points, spin-polarised): from 10 s (bands at 106 k-points) to 16 s (bands at 130 k-points) on 16 vCPUs (AMD EPYC), summing to 39 s.", "Together these used 80 vCPU-minutes."]}}